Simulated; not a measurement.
{"formula": "C9H11IO3", "space_group": "P-1", "property": "relaxed structure and formation energy", "method": {"name": "r²SCAN+rVV10", "program": "dft", "known_error": "On molecular and organic crystals with hydrogen in our tests, none with a Hubbard U, it put 14 formation energies 0.1 eV per atom below their measured enthalpies, and made volumes 5% too small, on average. Its competing phases and elements may have used any of our builds. Put on one zero, their energies agreed within 0.13 meV per atom in nine of ten, but about one magnetic run in fifty ended in another state."}, "notes": ["The values with spin–orbit coupling rest on a further run, with no atom moved. All the others leave it out.", "The hull is built from a list of measured and predicted phases of these elements, in the same method. Most of those were relaxed by a learned potential and then loosely by DFT, which in a few left the potential's cell as it was.", "The formation energy leaves out zero-point energy, which matters with so much hydrogen.", "The cohesive energy is relative to free atoms, and not to free molecules.", "An organic compound can lie far above the hull and still keep, since its bonds change only over high barriers.", "The groups are judged by their atoms' distances, and leave out bonds to metals.", "A label such as C1 counts that element's sites, in the structure's order.", "The formation energy is relative to graphite, H₂ molecules, O₂ molecules and solid I₂.", "Our list of phases has no other structure of this formula, so none was compared.", "In a crystal of molecules, the gap in r²SCAN+rVV10 was typically 35 to 45% narrower than by G₀W₀ in our tests."], "structure": {"cell": {"a": 7.546, "b": 7.859, "c": 9.294, "alpha": 103.77, "beta": 110.66, "gamma": 102.84}, "sites": [["C", "2i", 0.0216, 0.309, 0.3106], ["C", "2i", 0.0211, 0.4127, 0.7606], ["C", "2i", 0.0809, 0.5137, 0.3422], ["C", "2i", 0.1574, 0.2134, 0.2605], ["C", "2i", 0.1634, 0.9948, 0.8848], ["C", "2i", 0.1837, 0.8037, 0.8339], ["C", "2i", 0.2005, 0.5264, 0.9197], ["C", "2i", 0.214, 0.7293, 0.9757], ["C", "2i", 0.3524, 0.2241, 0.3877], ["H", "2i", 0.0243, 0.7376, 0.2732], ["H", "2i", 0.0164, 0.2812, 0.4196], ["H", "2i", 0.0995, 0.7422, 0.0198], ["H", "2i", 0.194, 0.2637, 0.1706], ["H", "2i", 0.206, 0.6045, 0.4584], ["H", "2i", 0.1959, 0.4692, 0.0153], ["H", "2i", 0.3368, 0.5141, 0.9071], ["H", "2i", 0.3594, 0.8162, 0.0778], ["H", "2i", 0.4201, 0.1324, 0.3358], ["H", "2i", 0.4576, 0.3656, 0.4408], ["H", "2i", 0.4629, 0.8287, 0.8796], ["O", "2i", 0.03, 0.0178, 0.173], ["O", "2i", 0.2968, 0.1437, 0.9666], ["O", "2i", 0.3403, 0.8096, 0.7847], ["I", "2i", 0.3333, 0.1454, 0.5901]], "relaxed_in": "r²SCAN+rVV10", "before_relaxation": {"source": "a measured one from the Crystallography Open Database", "space_group": "P-1", "cell": {"a": 7.7, "b": 8.049, "c": 9.507, "alpha": 104.03, "beta": 112.57, "gamma": 100.07}, "sites": [["C", "2i", 0.019, 0.312, 0.3095], ["C", "2i", 0.0305, 0.4203, 0.7659], ["C", "2i", 0.0749, 0.5084, 0.3364], ["C", "2i", 0.1554, 0.2151, 0.2649], ["C", "2i", 0.1582, 0.9811, 0.8833], ["C", "2i", 0.181, 0.7946, 0.8328], ["C", "2i", 0.2088, 0.5253, 0.9191], ["C", "2i", 0.2196, 0.7222, 0.9733], ["C", "2i", 0.3448, 0.2232, 0.3989], ["H", "2i", 0.0105, 0.7036, 0.2606], ["H", "2i", 0.0185, 0.295, 0.408], ["H", "2i", 0.1227, 0.7361, 0.0133], ["H", "2i", 0.1875, 0.2622, 0.1892], ["H", "2i", 0.1881, 0.5837, 0.4284], ["H", "2i", 0.2081, 0.4764, 0.0027], ["H", "2i", 0.3248, 0.5146, 0.9045], ["H", "2i", 0.3491, 0.7908, 0.0611], ["H", "2i", 0.4137, 0.1564, 0.3513], ["H", "2i", 0.4268, 0.3472, 0.4521], ["H", "2i", 0.4382, 0.8252, 0.8621], ["O", "2i", 0.0342, 0.0279, 0.1776], ["O", "2i", 0.2841, 0.1221, 0.9647], ["O", "2i", 0.3317, 0.7994, 0.7829], ["I", "2i", 0.3151, 0.1215, 0.5777]]}}, "values": {"formation_energy_eV_per_atom": -0.28, "energy_above_hull_meV_per_atom": 197, "cohesive_energy_eV_per_atom": 4.66, "band_gap_eV": 4.11, "gap_is_direct": false, "least_direct_gap_eV": 4.21, "density_g_per_cm3": 2.07, "volume_Å3_per_atom": 9.83, "magnetic_order": "none", "formation_energy_with_spin_orbit_eV_per_atom": -0.279, "band_gap_with_spin_orbit_eV": 4.02, "least_direct_gap_with_spin_orbit_eV": 4.12, "covalent_groups_of_non_metals_per_formula_unit": {"C9H11IO3": 1}, "dimensions_of_bonding": 0, "is_polar": false, "nearest_neighbours_Å": {"H–O": 0.98, "C–H": 1.09, "C–O": 1.21, "C–I": 2.16}, "neighbours": {"C1": "1 H at 1.10 Å and 3 C (1 at 1.50 and 2 at 1.53 Å)", "C2 and C3": "1 H at 1.09 Å and 2 C (1 at 1.33 and 1 at 1.50 Å) (C–C–C 123°)", "C4": "1 H at 1.10 Å, 1 O at 1.46 Å and 2 C at 1.50 and 1.53 Å", "C5": "2 O at 1.21 and 1.34 Å (121° apart) and 1 C at 1.52 Å", "C6": "1 O at 1.41 Å and 3 C (1 at 1.52 and 2 at 1.53 Å)", "C7 and C8": "2 H at 1.09 to 1.10 Å (105 to 107° apart) and 2 C at 1.50 to 1.53 Å (C–C–C 110 to 112°)", "C9": "2 H at 1.09 Å (109° apart), 1 C at 1.50 Å and 1 I at 2.16 Å (C–C–I 115°)", "H1, H2, H3, H4, H5, H6, H7, H8, H9 and H10": "1 C at 1.09 to 1.10 Å", "H11": "1 O at 0.98 Å, facing 1 O at 1.80 Å (O–H···O 172°)", "O1": "2 C at 1.34 and 1.46 Å (110° apart)", "O2": "1 C at 1.21 Å", "O3": "1 H at 0.98 Å and 1 C at 1.41 Å", "I": "1 C at 2.16 Å"}, "lowest_mixture_of_other_formulas": [{"formula": "(H3O)I·2H2O", "space_group": "Cc", "share_of_atoms": 0.458, "formation_energy_eV_per_atom": -0.923, "structure_is_by_analogy": true}, {"formula": "C", "share_of_atoms": 0.333}, {"formula": "CH4", "space_group": "I-43m", "share_of_atoms": 0.208, "formation_energy_eV_per_atom": -0.258, "structure_is_from": "the Materials Project"}], "energy_above_that_mixture_meV_per_atom": 197}, "measured": ["Measured at 295 K: a = 7.700 Å, b = 8.049 Å, c = 9.507 Å, α = 104.03°, β = 112.57° and γ = 100.07° (Matovic et al., Organic & biomolecular chemistry, 2014; COD 7154006). The relaxed volume is 6.4% smaller. In the measured cell, the relaxed fractional coordinates put every atom but H within 0.20 Å of its measured place, and every H within 0.33 Å. A measured place of H is often rough, above all where it was found with X-rays, which hardly see H and put it too near the atom that it is bonded to.", "Measured: volume 10.49 Å³/atom (295 K, diffraction)."], "notes_on_the_results": {"notes": ["DFT reaches this structure both by itself and after a learned potential has taken the relaxation's first steps. No distortion of lower symmetry was looked for, except any that an order of spins or orbitals brings, so the crystal may be unstable against one.", "Its volume ends 6% smaller than in the measured structure from which it began. The calculation leaves out thermal and zero-point expansion.", "The strongest bonds, judged by their lengths, form separate C₉H₁₁O₃I groups, and the shortest contact between those is H–O at 1.80 Å. Between atoms other than H it is O–O at 2.77 Å.", "No moments survive from a start with parallel spins.", "The band gap is indirect, from the zone-boundary point k = (0, 0, 0.5) to a point near k = (0.41, 0.36, −0.53). The least direct gap lies at a point near k = (0.31, 0.27, −0.53). Here k is in the reciprocal axes of the conventional cell."]}, "run_times": {"relaxation_and_ground_state": ["The learned potential PET-MAD, first guess at the structure, which DFT may not use (48 atoms): 38 s on 4 vCPUs (AMD EPYC).", "r²SCAN+rVV10 single point, 3 runs (48 atoms): from 8 s (18 k-points) to 18 s (3×3×3 k-mesh, spin-polarised) on 16 vCPUs, summing to 37 s.", "r²SCAN+rVV10 relaxation, 4 runs (48 atoms): from 13 s (3×3×3 k-mesh, 2 steps) to 31 s (18 k-points, 17 steps) on 16 vCPUs (AMD EPYC), summing to 89 s.", "r²SCAN+rVV10 single point with band energies, 3 runs (48 atoms, 3×3×3 k-mesh): from 17 s (bands at 74 k-points) to 27 s (bands at 107 k-points) on 16 vCPUs (AMD EPYC), summing to 63 s.", "r²SCAN+rVV10+SOC single point with band energies (48 atoms, 18 k-points, bands at 16 k-points): 24 s on 16 vCPUs (AMD EPYC).", "Together these used 59 vCPU-minutes."]}}